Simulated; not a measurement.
{"formula": "Bi2CuMnO6", "space_group": "C2", "property": "electronic permittivity and Born charges", "method": {"name": "HSE06 perturbation theory, with the ions held, on the structure from r²SCAN+U (U = 1.7 eV on Mn), in its magnetic order and averaged over that order's domains", "program": "dft", "known_error": "In our tests of HSE06 on 15 magnetic insulators, beside four in which it gave no value or didn't finish, the electronic permittivity was typically 6% from the measured one, and no crystal's mean error was much over 10%, except in two compounds of Eu, whose values were 20 and 51% too high."}, "notes": ["The indices and the reflectance, at normal incidence, hold well below the gap and above the vibrations, and the polarisability is by Clausius and Mossotti's relation. A single permittivity is a mean over directions, and the single index and the reflectance follow from the mean electronic permittivity. The principal indices are listed lowest first, and the birefringence is their spread.", "Tensors have x along a and y in the plane of a and b, and a Born tensor is that of the atom at its site's listed position, with a row for each direction of the field. An element's sites are numbered in the structure's order.", "The structure's stability wasn't tested in HSE06.", "The values leave out spin–orbit coupling.", "The remaining notes are on the crystal's structure and ground state.", "r²SCAN binds monovalent Cu in oxides too weakly against divalent Cu and the metal, by about 0.1 eV for each Cu atom in our test against measurement. So it makes Cu₂O unstable against CuO and Cu, though the real one is stable.", "r²SCAN+U can choose the wrong magnetic order, or give one to a crystal that really has none."], "caution": "Some of these results are doubtful; see the notes after them.", "values": {"electronic_permittivity": 7.01, "refractive_index": 2.65, "principal_refractive_indices": [2.591, 2.647, 2.702], "birefringence": 0.11, "reflectance_below_the_gap": 0.204, "electronic_polarisability_Å3_per_formula_unit": 19.1, "electronic_permittivity_tensor": [[7.03, 0, -0.29], [0, 7.01, 0], [-0.29, 0, 6.99]], "born_charges_e": [{"site": "Bi", "mean": 4.77, "tensor": [[4.59, 0.62, 0], [0.36, 4.94, 0.45], [-0.44, 0.34, 4.78]]}, {"site": "Cu", "mean": 2.57, "tensor": [[1.87, 0, -0.18], [0, 2.78, 0], [0.02, 0, 3.06]]}, {"site": "Mn", "mean": 4.33, "tensor": [[5.34, 0, -0.45], [0, 4.02, 0], [0.27, 0, 3.64]]}, {"site": "O1", "mean": -2.68, "tensor": [[-3.1, 0.43, 0.53], [0.63, -2.9, -0.36], [0.47, -0.37, -2.04]]}, {"site": "O2", "mean": -2.67, "tensor": [[-2.63, -0.64, 0.27], [-0.45, -2.93, 0.16], [0.12, 0.18, -2.46]]}, {"site": "O3", "mean": -2.87, "tensor": [[-2.47, -0.67, -0.49], [-0.49, -2.51, 0.4], [-0.29, 0.36, -3.62]]}]}, "structure": {"cell": {"a": 9.785, "b": 5.374, "c": 5.328, "beta": 121.11}, "sites": [["Bi", "4c", 0.2491, 0, 0.7263], ["Cu", "2a", 0, 0.0452, 0], ["Mn", "2b", 0, 0.5547, 0.5], ["O", "4c", 0.0532, 0.3079, 0.2998], ["O", "4c", 0.0569, 0.804, 0.3089], ["O", "4c", 0.218, 0.5826, 0.8008]], "relaxed_in": "r²SCAN+U (U = 1.7 eV on Mn)", "starting_structure": "a calculated one from the Alexandria database"}, "ground_state": {"method": "r²SCAN+U", "program": "dft", "energy_above_hull_meV_per_atom": 71, "magnetic_order": "ferromagnetic", "kind_of_order_is_decided_in_this_method": false}, "notes_on_the_results": {"notes": ["Where the gap without exact exchange is narrow or closed, as it is here, HSE06's electronic permittivity can be far off. In our test on PbS, as HSE06 relaxed it, it was 24% too low.", "The remaining notes are on the crystal's structure and ground state.", "The crystal's relaxation began in space group C2/m with 10 atoms in the primitive cell, and didn't keep that symmetry.", "The magnetic order is undecided, since an order that lay near or below parallel spins in rougher runs has no final run on this structure.", "The crystal has moments on Cu, which has no U, and in our tests on such compounds the gap in r²SCAN+U was typically a third of HSE06's."]}, "run_times": {"this_property": ["HSE06 single point (10 atoms, 4×4×4 k-mesh, spin-polarised): 82 s on 16 vCPUs (Intel Xeon).", "HSE06 DFPT permittivity and Born charges with their ground state (10 atoms, 4×4×4 k-mesh, further k-points of its own for the field's response, spin-polarised): 15 min on 16 vCPUs (Intel Xeon).", "Together these used 4.4 vCPU-hours."]}}